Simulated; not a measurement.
{"formula": "RuO2", "space_group": "Pa-3", "property": "relaxed structure and ground state", "method": {"name": "RPBE", "program": "dft", "in_general": "The crystal is relaxed with density functional theory in a plane-wave PAW code, using RPBE, a GGA functional, with spin. DFT starts from a learned potential's guess (PET-MAD or PET-OMat) where that lies near the starting structure, and from the starting structure too where the guess goes far. A few collinear magnetic orders are tried wherever a moment survives, and the relaxation keeps the starting symmetry unless such an order lowers it. All this is at 0 K, for perfectly ordered crystals, without zero-point energy, spin–orbit coupling, a Hubbard U or long-range dispersion forces."}, "structure": {"cell": {"a": 4.909}, "sites": [["Ru", "4a", 0, 0, 0], ["O", "8c", 0.35, 0.35, 0.35]], "relaxed_in": "RPBE", "starting_structure": "a calculated one from the Materials Project", "before_relaxation": {"space_group": "Pa-3", "cell": {"a": 4.842}, "sites": [["Ru", "4a", 0, 0, 0], ["O", "8c", 0.3509, 0.3509, 0.3509]]}}, "values": {"volume_Å3_per_atom": 9.86, "density_g_per_cm3": 7.47, "formation_energy_eV_per_atom": -0.75, "band_gap_eV": 0.0, "magnetic_order": "none"}, "notes_on_the_results": {"notes": ["Relaxed RuO₂: space group Pa-3, 12 atoms in the primitive cell, 9.86 Å³ per atom, 7.47 g/cm³", "Neighbours: Ru has 6 O at 2.01 Å [RuO₆ octahedron, angles 82 to 98°]. O has 3 Ru at 2.01 Å. The shortest Ru–Ru distance is 3.47 Å.", "Formation energy: −0.750 eV per atom, from hcp Ru (space group P6_3/mmc) and O₂ molecules.", "Magnetism: no moments. No lower state came from starting with parallel or opposed spins.", "Band gap (RPBE): none, so it is a metal. The density of states at the Fermi level, averaged over about 0.1 eV, is 0.49 per eV per atom."]}, "run_times": {"this_calculation": ["RPBE single point, 10 runs: from 2 s (12 atoms, 256 k-points, light settings) to 85 s (24 atoms, 128 k-points, spin-polarised, light settings) on 4 vCPUs, summing to 3.4 min.", "RPBE single point (24 atoms, 5×5×5 k-mesh, spin-polarised, light settings): 5 s on 16 vCPUs (AMD EPYC).", "RPBE relaxation (12 atoms, 432 k-points, 5 steps): 23 s on 4 vCPUs (Intel Xeon).", "RPBE single point with band energies (12 atoms, 432 k-points, bands at 121 k-points): 13 s on 4 vCPUs (Intel Xeon).", "Together these used 17 vCPU-minutes."]}}